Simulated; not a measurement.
{"material": "amorphous SiO₂/largely crystalline HfO₂ with an oxide layer of 75% Sc and 25% Gd", "family": "dipole layers between amorphous silica and largely crystalline hafnia", "design": {"dopant": "Sc", "codopant": "Gd", "share": 25}, "added_cations_1e14_per_cm2": {"Gd": 1.81, "Sc": 5.44}, "method": "Learned potentials made this structure. NEP89 quenched the two films, and PET-MAD relaxed them, and then, with every mass set to 25 u, melted the middle of the stack at 5000 K, held it at 3200 K for 4.5 ps, cooled it to 1400 K in 9 ps and then to 100 K, and relaxed it. r²SCAN in VASP at 420 eV (PAW, Γ point, dipole correction) then relaxed it for up to 12 steps, towards 0.12 eV/Å. Atoms tagged 0 stayed where the potentials put them, and those tagged 2 moved as one body. A threshold shift is the vacuum step of a blank, which is the same stack with a layer of HfO₂, less this stack's. The learned potential is poor for open 4f shells, so it melted Y in place of Gd, and only the DFT relaxation tells the two apart. There Gd is trivalent, with its 4f electrons held in the core, so their levels are left out of the gap. Our DFT code has no PAW file of Eu, Gd or Yb with 4f in the core, so VASP calculated these cells. The undoped ones are our DFT code's.", "check_against_measurements": "This method missed its check: for six elements, differences between mean shifts were 0.32 V off, where 0.25 was allowed and predicting no change gives 0.44. That supports a large change's direction, and not its size. The other quantities are unchecked. Measured with Gd alone, in other stacks: about −0.35 V from a cap of unknown dose, though +0.11 V without the gate's silicon overlayer (Caraveo-Frescas et al., Applied Physics Letters, 2012). Measured with Sc alone, in other stacks: −0.05 V for a whole film of its oxide, with fixed charge taken out (Adachi et al., ECS Transactions 11(4), 157, 2007).", "limits": "There is no silicon channel, gate metal or fixed charge, and the layer was put at the interface by hand. The potentials have no explicit long-range electrostatics. PET-MAD's energies favour large dipoles more than r²SCAN's do, so it probably exaggerates differences between layers. The slab's free faces can set its gap. The melt's height is fixed by an assumed volume for each oxide, which the added thickness mostly repeats.", "note": "This is one small glass. Its step scatters from glass to glass by 0.6 to 1.2 V, depending on the layer, so only the mean of many is a prediction. A state's shares are of its weight inside VASP's PAW spheres, and another division would give other shares.", "zero_of_the_shifts": "The blank only adds HfO₂ to HfO₂, which should shift nothing, yet its vacuum step lies 0.26 ± 0.05 V from that of the stack with no layer, for an unknown cause. So the zero of these shifts is unsure by about that much, and those from the blank were mostly more negative than the measured ones.", "threshold_shift_of_all_cells_V": {"mean": -0.302, "standard_error": 0.073, "cells": 128, "mean_from_the_stack_with_no_layer": -0.037}, "r2SCAN": {"vacuum_step_hafnia_less_silica_eV": -1.002, "slab_gap_eV": 4.403, "highest_filled_state_shares": {"O": 0.9, "Si": 0.0, "Hf": 0.08, "Sc": 0.01, "Gd": 0.01}, "lowest_empty_state_shares": {"O": 0.15, "Si": 0.0, "Hf": 0.84, "Sc": 0.0, "Gd": 0.0}, "threshold_shift_V": 0.228, "largest_force_left_eV_per_angstrom": 0.278, "dopants": {"Gd": {"effective_coordination_number": 5.72, "oxygen_bond_angstrom": 2.28, "share_of_its_oxygens_on_Si": 0.09, "share_of_its_oxygens_on_Hf": 0.73}, "Sc": {"effective_coordination_number": 4.9, "oxygen_bond_angstrom": 2.083, "share_of_its_oxygens_on_Si": 0.43, "share_of_its_oxygens_on_Hf": 0.57}}, "Si_O_Si_bridges": 41, "oxygens_on_one_Si": 14, "O_O_bonds": 0}, "structure_from_the_learned_potentials": {"cell_angstrom": [10.5, 10.5, 29.0], "elements": "O O O O O O Si O O O O Si O Si O O O O O O Si Si O O O Si O O Si Si O O Si O O O Si Si O O O Si O Si O Si O O O O O Si Si Si O O Si Si O Si O Si O Si O O O Si O O O Si O O O Hf O O O Hf Hf Hf O O O Hf Hf O O O O O O O O O O O Hf O O Hf O Hf O Hf O O Hf Hf O O Hf O O Hf Hf Hf O O O O O Hf Hf Hf O O O O O O Hf O O O Hf Hf O O Hf Hf O O Sc O O O O Sc O Sc O Sc Sc Gd Sc O O Gd O O O O", "tags": "10001101011011010100010001101011110100110100101110011000110110110010001012112222121121221212222111111221211221212112211222212111121221121112221211111111111111111111", "positions_angstrom": [[10.216, 5.874, 12.955], [0.661, 9.747, 8.383], [6.392, 0.08, 6.119], [7.056, 6.276, 8.008], [8.372, 0.478, 13.146], [6.744, 4.17, 9.878], [3.548, 4.322, 8.63], [0.914, 0.211, 12.936], [1.014, 5.761, 5.76], [1.926, 9.268, 10.928], [7.15, 5.901, 13.03], [2.032, 4.522, 6.059], [4.721, 6.482, 11.899], [7.381, 8.781, 9.898], [0.21, 8.219, 6.265], [8.576, 2.248, 9.731], [8.786, 9.761, 7.108], [3.51, 5.347, 9.876], [6.623, 9.384, 8.533], [3.448, 2.837, 9.278], [7.683, 5.137, 8.939], [6.186, 7.045, 12.23], [4.848, 4.446, 7.661], [6.923, 8.059, 6.183], [3.56, 4.6, 5.408], [9.8, 6.918, 9.525], [4.017, 3.997, 12.15], [0.083, 6.417, 8.172], [1.574, 10.272, 9.683], [8.781, 2.547, 8.133], [1.034, 5.5, 15.395], [2.178, 5.871, 12.199], [1.908, 9.389, 12.572], [6.065, 8.193, 13.34], [0.452, 0.403, 6.005], [0.776, 2.899, 12.443], [10.4, 6.648, 6.562], [6.131, 1.59, 6.686], [0.423, 7.055, 10.645], [9.998, 0.498, 15.899], [1.228, 3.154, 5.61], [0.799, 6.757, 12.173], [7.602, 1.926, 7.245], [0.953, 1.858, 6.572], [8.884, 8.276, 9.443], [5.069, 4.354, 6.054], [8.762, 5.763, 9.963], [6.742, 7.545, 10.761], [6.576, 1.91, 11.408], [2.431, 1.623, 7.181], [10.278, 2.245, 7.626], [1.41, 1.519, 11.929], [7.078, 0.465, 12.197], [3.51, 1.493, 8.373], [5.62, 2.829, 5.734], [5.017, 1.381, 7.839], [7.62, 4.35, 13.411], [7.557, 3.027, 10.74], [8.871, 6.285, 6.075], [3.616, 5.386, 11.514], [0.892, 1.067, 10.427], [7.275, 6.494, 6.417], [8.225, 3.73, 12.022], [2.039, 6.509, 16.268], [2.263, 4.556, 7.671], [8.531, 4.134, 8.001], [7.4, 10.002, 10.94], [10.399, 9.663, 6.938], [6.222, 5.468, 5.662], [3.064, 0.186, 9.182], [0.887, 8.165, 13.004], [7.186, 9.444, 6.998], [5.695, 0.381, 13.013], [3.948, 10.171, 23.58], [3.573, 8.782, 18.9], [9.429, 7.911, 19.461], [9.185, 2.524, 21.578], [7.445, 7.731, 23.535], [7.45, 10.173, 23.583], [5.696, 3.772, 23.163], [5.825, 2.803, 19.405], [7.447, 1.113, 22.058], [8.908, 9.551, 18.491], [7.368, 1.507, 19.845], [3.946, 2.478, 23.53], [0.43, 4.237, 13.85], [3.951, 6.358, 22.057], [9.198, 10.494, 21.769], [2.068, 1.484, 17.883], [3.945, 4.921, 23.588], [0.527, 3.817, 19.46], [2.191, 2.518, 21.577], [0.451, 4.918, 23.592], [9.193, 7.772, 21.577], [5.7, 10.495, 21.765], [7.462, 6.927, 19.771], [9.283, 1.601, 17.978], [5.485, 1.6, 17.738], [2.116, 2.718, 19.531], [3.417, 0.094, 16.308], [7.844, 5.935, 15.982], [5.7, 9.023, 23.155], [5.694, 2.521, 21.574], [4.181, 5.233, 17.686], [7.446, 4.923, 23.592], [9.223, 2.938, 19.467], [3.621, 6.358, 15.954], [0.441, 2.476, 23.533], [9.195, 3.773, 23.167], [5.545, 7.828, 19.424], [5.699, 5.242, 21.773], [3.931, 1.272, 19.91], [7.448, 6.361, 22.062], [4.006, 6.481, 19.881], [8.834, 8.358, 15.015], [2.201, 9.02, 23.155], [0.452, 6.355, 22.06], [9.331, 2.51, 16.134], [1.103, 7.815, 16.29], [2.207, 7.767, 21.57], [7.44, 2.48, 23.535], [3.955, 7.729, 23.528], [9.199, 5.246, 21.78], [2.118, 7.442, 19.43], [3.947, 1.109, 22.055], [2.627, 2.001, 15.959], [0.444, 1.269, 19.953], [5.896, 9.653, 18.776], [9.031, 3.99, 17.522], [0.456, 7.726, 23.527], [6.076, 9.586, 15.948], [2.199, 5.24, 21.77], [9.198, 9.024, 23.16], [0.787, 8.929, 19.147], [9.289, 6.773, 17.86], [0.449, 10.167, 23.586], [7.649, 5.479, 17.955], [4.104, 0.097, 18.232], [3.867, 3.822, 19.213], [2.196, 10.492, 21.766], [0.447, 1.108, 22.06], [2.197, 3.772, 23.163], [4.254, 1.823, 14.673], [5.7, 7.77, 21.57], [4.652, 10.123, 14.579], [8.98, 3.97, 14.408], [3.206, 9.34, 13.455], [6.336, 3.58, 14.017], [7.472, 4.095, 19.603], [9.788, 6.865, 15.901], [0.847, 2.771, 15.303], [5.72, 2.876, 15.863], [2.995, 1.432, 12.059], [0.172, 0.124, 18.235], [9.687, 10.006, 14.242], [6.715, 7.634, 15.285], [4.677, 2.26, 12.678], [5.988, 4.145, 17.52], [7.474, 1.919, 15.944], [7.359, 0.244, 17.519], [2.194, 6.037, 17.898], [3.631, 3.596, 16.495], [5.763, 6.683, 17.759], [0.403, 6.565, 20.04]]}, "structure_after_r2SCAN": {"cell_angstrom": [10.5, 10.5, 29.0], "elements": "O O O O O O Si O O O O Si O Si O O O O O O Si Si O O O Si O O Si Si O O Si O O O Si Si O O O Si O Si O Si O O O O O Si Si Si O O Si Si O Si O Si O Si O O O Si O O O Si O O O Hf O O O Hf Hf Hf O O O Hf Hf O O O O O O O O O O O Hf O O Hf O Hf O Hf O O Hf Hf O O Hf O O Hf Hf Hf O O O O O Hf Hf Hf O O O O O O Hf O O O Hf Hf O O Hf Hf O O Sc O O O O Sc O Sc O Sc Sc Gd Sc O O Gd O O O O", "tags": "10001101011011010100010001101011110100110100101110011000110110110010001012112222121121221212222111111221211221212112211222212111121221121112221211111111111111111111", "positions_angstrom": [[10.118, 5.992, 13.099], [0.661, 9.747, 8.383], [6.392, 0.08, 6.119], [7.056, 6.276, 8.008], [8.47, 0.524, 13.056], [6.723, 4.157, 9.839], [3.548, 4.322, 8.63], [0.975, 0.278, 12.819], [1.014, 5.761, 5.76], [1.867, 9.216, 10.834], [7.059, 5.938, 12.952], [2.032, 4.522, 6.059], [4.61, 6.483, 11.859], [7.37, 8.773, 9.882], [0.21, 8.219, 6.265], [8.612, 2.26, 9.727], [8.786, 9.761, 7.108], [3.431, 5.335, 9.884], [6.623, 9.384, 8.533], [3.448, 2.837, 9.278], [7.683, 5.137, 8.939], [6.069, 7.064, 12.175], [4.848, 4.446, 7.661], [6.923, 8.059, 6.183], [3.56, 4.6, 5.408], [9.783, 6.903, 9.518], [3.874, 3.991, 12.18], [0.083, 6.417, 8.172], [1.571, 10.263, 9.63], [8.781, 2.547, 8.133], [1.152, 5.285, 15.156], [2.045, 5.86, 12.232], [1.878, 9.41, 12.453], [5.904, 8.214, 13.284], [0.452, 0.403, 6.005], [0.846, 2.963, 12.165], [10.4, 6.648, 6.562], [6.131, 1.59, 6.686], [0.359, 7.028, 10.677], [10.12, 0.354, 15.658], [1.228, 3.154, 5.61], [0.694, 6.801, 12.218], [7.602, 1.926, 7.245], [0.953, 1.858, 6.572], [8.859, 8.245, 9.415], [5.069, 4.354, 6.054], [8.749, 5.753, 9.97], [6.659, 7.572, 10.727], [6.63, 1.915, 11.348], [2.431, 1.623, 7.181], [10.278, 2.245, 7.626], [1.464, 1.545, 11.772], [7.157, 0.483, 12.136], [3.51, 1.493, 8.373], [5.62, 2.829, 5.734], [5.017, 1.381, 7.839], [7.613, 4.404, 13.362], [7.586, 3.056, 10.707], [8.871, 6.285, 6.075], [3.502, 5.378, 11.526], [0.88, 1.069, 10.316], [7.275, 6.494, 6.417], [8.239, 3.829, 11.944], [2.076, 6.401, 15.939], [2.263, 4.556, 7.671], [8.531, 4.134, 8.001], [7.487, 9.996, 10.906], [10.399, 9.663, 6.938], [6.222, 5.468, 5.662], [3.064, 0.186, 9.182], [0.747, 8.28, 12.935], [7.186, 9.444, 6.998], [5.767, 0.372, 12.916], [3.94, 10.015, 23.182], [3.613, 8.58, 18.444], [9.44, 7.735, 19.072], [9.176, 2.369, 21.181], [7.436, 7.575, 23.137], [7.442, 10.018, 23.185], [5.687, 3.616, 22.765], [5.83, 2.698, 19.064], [7.439, 0.958, 21.66], [8.944, 9.389, 18.156], [7.351, 1.36, 19.463], [3.937, 2.322, 23.132], [0.445, 4.179, 13.639], [3.942, 6.203, 21.659], [9.189, 10.339, 21.371], [1.998, 1.384, 17.511], [3.936, 4.766, 23.19], [0.553, 3.675, 19.082], [2.182, 2.362, 21.179], [0.442, 4.762, 23.194], [9.184, 7.616, 21.179], [5.691, 10.34, 21.367], [7.47, 6.75, 19.407], [9.309, 1.468, 17.653], [5.455, 1.497, 17.423], [2.128, 2.557, 19.158], [3.344, -0.005, 15.987], [7.798, 5.71, 15.621], [5.692, 8.868, 22.757], [5.685, 2.366, 21.176], [4.169, 5.119, 17.406], [7.437, 4.767, 23.194], [9.272, 2.804, 19.116], [3.676, 6.274, 15.666], [0.432, 2.32, 23.135], [9.186, 3.617, 22.769], [5.55, 7.685, 19.064], [5.691, 5.087, 21.375], [3.867, 1.062, 19.52], [7.439, 6.206, 21.664], [4.019, 6.32, 19.493], [8.719, 8.278, 14.831], [2.193, 8.865, 22.757], [0.443, 6.2, 21.662], [9.334, 2.356, 15.821], [1.089, 7.669, 15.85], [2.198, 7.612, 21.172], [7.432, 2.324, 23.137], [3.946, 7.573, 23.13], [9.19, 5.09, 21.382], [2.127, 7.321, 19.071], [3.939, 0.954, 21.657], [2.588, 1.903, 15.65], [0.45, 1.139, 19.593], [5.903, 9.538, 18.594], [9.036, 3.837, 17.189], [0.447, 7.571, 23.129], [5.891, 9.479, 15.906], [2.19, 5.084, 21.372], [9.19, 8.869, 22.762], [0.802, 8.77, 18.745], [9.257, 6.624, 17.461], [0.44, 10.012, 23.188], [7.669, 5.308, 17.624], [4.16, -0.09, 17.847], [3.883, 3.671, 18.918], [2.187, 10.336, 21.368], [0.438, 0.952, 21.662], [2.188, 3.616, 22.765], [4.256, 1.739, 14.456], [5.692, 7.615, 21.172], [4.655, 9.991, 14.36], [9.01, 3.898, 14.244], [3.19, 9.213, 13.266], [6.32, 3.562, 13.845], [7.495, 3.943, 19.263], [9.74, 6.697, 15.466], [0.817, 2.655, 14.961], [5.703, 2.731, 15.636], [3.046, 1.39, 11.876], [0.208, -0.022, 17.83], [9.73, 9.832, 14.044], [6.565, 7.487, 15.211], [4.712, 2.254, 12.526], [5.962, 4.035, 17.248], [7.486, 1.78, 15.655], [7.377, 0.138, 17.306], [2.197, 5.938, 17.561], [3.568, 3.494, 16.25], [5.799, 6.564, 17.396], [0.412, 6.422, 19.651]]}, "run_times": ["melt and quench of 2 cells with the learned potential PET-MAD, 64 runs (164 atoms): 2,049 to 6,253 s each on 4 vCPUs (AMD EPYC, Intel Xeon).", "r²SCAN relaxation in VASP, 128 runs (164 atoms): 1,185 to 4,456 s each on 16 vCPUs (AMD EPYC, Intel Xeon).", "HSE06 single point in VASP, 4 runs (164 atoms): 1,251 to 1,996 s each on 16 vCPUs (AMD EPYC, Intel Xeon)."]}